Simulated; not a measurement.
{"material": "amorphous PYO₄ on InGaAs₂", "family": "amorphous insulators on silicon, germanium and other cubic channels", "design": {"channel": "InGaAs2", "host": "P", "guest": "Y", "share": 0.5, "nitrogen": 0}, "what": "one cell of amorphous PYO₄", "formula": "Y17O68P17", "method": "Quenched from the melt with the learned potential PET-MAD, which also gave the vibrations, and relaxed with its cell in r²SCAN (our DFT code). The gap with vibrations is from one snapshot, so its difference from the gap at rest is noisy. A gap is at Γ. It passes over one filled level for every 20 anions, and up to as many empty ones that are spread over fewer than ten atoms. The optical permittivity is from r²SCAN in VASP.", "check_against_measurements": {"summary": "This method failed its check, against internal photoemission from one group on 12 channels and photoemission from seven groups on silicon. Between channels, a change in the insulator's conduction edge over the channel's valence edge was 0.68 eV off (root mean square), where 0.5 was allowed and predicting no change gives 0.70. A change of insulator was 0.69 eV off for electrons, against 0.64, and 0.87 for holes, against 0.92. Without silica, both were about twice as far off as predicting no change. Against internal photoemission, the conduction edges of insulators other than silica lay 0.5 eV too low on silicon, on average, and 0.5 eV too high on germanium. Barriers for holes were 0.7 eV too high on average, and Al₂O₃'s and HfO₂'s on silicon 0.9 to 2.3 eV too high. Nine of the alloy channels weren't compared, SiGe among them. The channel's gap, which the barrier for electrons subtracts, is unchecked, as are the density, the permittivity and the bonds.", "properties": {}}, "caveats": ["By our own rule, a cell is partly crystallised if its cations' strongest Bragg peak is over half a perfect crystal's. Glassy ones have 0.15 to 0.4 of it, and some lie between.", "The hybrid's gaps of these glasses can miss those of real films by about 2 eV either way. Silica's is 9.9 eV against a measured 8.9 (Afanas'ev and Stesmans, 2000)."], "quench_ps": 13.8, "partly_crystallised": false, "density_g_cm3": 3.704, "optical_permittivity_zz": 2.871, "gap_ev": {"r2scan": 5.904, "hse06": 6.89, "dielectric_dependent_pbe0": 8.662, "dielectric_dependent_pbe0_with_vibrations": 8.388}, "cations": {"P": {"anions_around": 4.0, "median_bond_angstrom": 1.541}, "Y": {"anions_around": 7.471, "median_bond_angstrom": 2.361}}, "largest_force_left_ev_angstrom": 0.028, "structure_from_learned_potential": {"lattice_angstrom": [[11.35, 0.0, 0.0], [0.0, 11.35, 0.0], [0.0, 0.0, 11.35]], "sites_fractional": [["P", 0.5417, 0.9409, 0.1676], ["P", 0.2806, 0.9573, 0.753], ["O", 0.9135, 0.0729, 0.2542], ["O", 0.7138, 0.5485, 0.8732], ["Y", 0.6735, 0.1722, 0.7141], ["O", 0.7764, 0.0562, 0.0533], ["O", 0.9358, 0.7163, 0.4553], ["Y", 0.6587, 0.6997, 0.9826], ["O", 0.1828, 0.5801, 0.2126], ["O", 0.7816, 0.281, 0.0369], ["P", 0.6861, 0.8669, 0.7115], ["O", 0.0247, 0.8599, 0.1524], ["O", 0.5346, 0.6253, 0.3051], ["Y", 0.5707, 0.5938, 0.5012], ["Y", 0.5851, 0.2486, 0.366], ["P", 0.1684, 0.2358, 0.9115], ["O", 0.0499, 0.7168, 0.9576], ["O", 0.8398, 0.7749, 0.0087], ["O", 0.0363, 0.5466, 0.5624], ["O", 0.3472, 0.9605, 0.8714], ["P", 0.3578, 0.4516, 0.5133], ["O", 0.9168, 0.5753, 0.2915], ["O", 0.202, 0.123, 0.9808], ["O", 0.364, 0.6748, 0.8141], ["O", 0.4717, 0.4226, 0.4441], ["O", 0.2599, 0.5018, 0.4371], ["O", 0.0246, 0.9657, 0.5771], ["O", 0.5298, 0.4404, 0.8038], ["P", 0.5685, 0.5238, 0.2176], ["O", 0.4644, 0.6741, 0.0156], ["Y", 0.8166, 0.919, 0.1753], ["Y", 0.8567, 0.6318, 0.6304], ["O", 0.7936, 0.7635, 0.2886], ["Y", 0.3481, 0.0137, 0.321], ["Y", 0.822, 0.4214, 0.1858], ["O", 0.6161, 0.0071, 0.2592], ["O", 0.7647, 0.977, 0.7191], ["O", 0.6268, 0.8622, 0.097], ["O", 0.9523, 0.1955, 0.4314], ["Y", 0.3571, 0.6704, 0.1995], ["Y", 0.1139, 0.6281, 0.3928], ["O", 0.8321, 0.3695, 0.5114], ["O", 0.1898, 0.9904, 0.1957], ["O", 0.4882, 0.1524, 0.7482], ["Y", 0.9684, 0.0373, 0.7462], ["O", 0.0421, 0.9156, 0.3618], ["O", 0.2721, 0.7566, 0.0175], ["O", 0.5954, 0.2031, 0.5439], ["O", 0.2708, 0.0727, 0.69], ["O", 0.2028, 0.7923, 0.2816], ["P", 0.048, 0.4497, 0.6542], ["O", 0.8371, 0.1583, 0.8687], ["P", 0.1149, 0.8897, 0.2469], ["Y", 0.4293, 0.1326, 0.9224], ["O", 0.9007, 0.7384, 0.7933], ["O", 0.156, 0.4549, 0.7285], ["Y", 0.1608, 0.917, 0.9882], ["O", 0.3214, 0.3465, 0.5916], ["O", 0.9697, 0.2937, 0.2327], ["P", 0.3484, 0.6677, 0.9449], ["O", 0.6757, 0.531, 0.6596], ["O", 0.877, 0.1854, 0.6358], ["O", 0.4463, 0.8612, 0.2294], ["O", 0.0723, 0.201, 0.8198], ["O", 0.4101, 0.1773, 0.3734], ["O", 0.7549, 0.6056, 0.4432], ["O", 0.9389, 0.4655, 0.7337], ["P", 0.659, 0.4679, 0.7808], ["Y", 0.1037, 0.5412, 0.0494], ["P", 0.1128, 0.9178, 0.4894], ["O", 0.9251, 0.4772, 0.0356], ["O", 0.7298, 0.3518, 0.781], ["O", 0.0393, 0.3259, 0.5872], ["O", 0.7254, 0.7779, 0.6207], ["O", 0.3511, 0.8662, 0.6709], ["O", 0.1086, 0.338, 0.9794], ["O", 0.2875, 0.5448, 0.965], ["O", 0.6666, 0.566, 0.1318], ["O", 0.6347, 0.4223, 0.28], ["O", 0.4823, 0.7628, 0.527], ["P", 0.9138, 0.273, 0.5404], ["P", 0.9023, 0.1975, 0.2964], ["P", 0.7523, 0.1611, 0.9784], ["Y", 0.4021, 0.1682, 0.5767], ["O", 0.7734, 0.239, 0.3003], ["O", 0.4668, 0.03, 0.096], ["O", 0.4368, 0.9774, 0.4993], ["O", 0.5654, 0.9242, 0.6596], ["O", 0.1583, 0.9113, 0.7846], ["O", 0.2906, 0.2811, 0.8664], ["P", 0.4589, 0.8779, 0.5836], ["P", 0.9385, 0.7812, 0.9148], ["O", 0.4519, 0.4904, 0.1629], ["O", 0.9728, 0.9162, 0.9088], ["P", 0.8467, 0.6683, 0.3645], ["O", 0.3987, 0.5472, 0.6029], ["Y", 0.9123, 0.3495, 0.8955], ["Y", 0.3418, 0.4672, 0.7785], ["O", 0.2108, 0.0046, 0.4592], ["O", 0.1531, 0.7928, 0.511], ["O", 0.6502, 0.817, 0.8284], ["O", 0.6266, 0.1627, 0.9293]]}, "structure_after_r2scan": {"lattice_angstrom": [[11.47, -0.034, 0.048], [-0.034, 10.801, -0.396], [0.048, -0.396, 11.327]], "sites_fractional": [["P", 0.5356, 0.9477, 0.1622], ["P", 0.2843, 0.9376, 0.7601], ["O", 0.9119, 0.0671, 0.2528], ["O", 0.7598, 0.5896, 0.8239], ["Y", 0.67, 0.1832, 0.7078], ["O", 0.7611, 0.0504, 0.0495], ["O", 0.9329, 0.7158, 0.4767], ["Y", 0.6413, 0.6908, 0.9667], ["O", 0.1849, 0.5719, 0.2206], ["O", 0.7696, 0.2819, 0.0364], ["P", 0.6651, 0.8603, 0.7039], ["O", 0.0271, 0.8227, 0.1552], ["O", 0.5404, 0.6165, 0.2962], ["Y", 0.5846, 0.5929, 0.4923], ["Y", 0.5847, 0.2276, 0.355], ["P", 0.1618, 0.2314, 0.917], ["O", 0.0393, 0.7135, 0.9319], ["O", 0.8303, 0.7729, 0.9911], ["O", 0.0604, 0.5516, 0.5808], ["O", 0.3411, 0.9289, 0.8815], ["P", 0.37, 0.4583, 0.5117], ["O", 0.9373, 0.5864, 0.2903], ["O", 0.201, 0.1202, 0.9853], ["O", 0.3545, 0.6664, 0.8247], ["O", 0.479, 0.4159, 0.4382], ["O", 0.2872, 0.5307, 0.438], ["O", 0.0101, 0.9788, 0.5749], ["O", 0.559, 0.511, 0.8395], ["P", 0.5707, 0.5098, 0.2005], ["O", 0.4528, 0.6824, 0.026], ["Y", 0.8168, 0.909, 0.1637], ["Y", 0.86, 0.611, 0.6324], ["O", 0.8057, 0.776, 0.3032], ["Y", 0.3276, 0.013, 0.3196], ["Y", 0.8252, 0.4242, 0.191], ["O", 0.6035, 0.0304, 0.2549], ["O", 0.7455, 0.9737, 0.702], ["O", 0.6256, 0.8563, 0.1027], ["O", 0.9604, 0.1989, 0.4367], ["Y", 0.3589, 0.6563, 0.2104], ["Y", 0.1197, 0.6278, 0.4033], ["O", 0.8666, 0.3968, 0.5312], ["O", 0.1709, 0.9901, 0.1924], ["O", 0.4825, 0.2451, 0.7532], ["Y", 0.9501, 0.0179, 0.7516], ["O", 0.038, 0.9119, 0.3625], ["O", 0.2502, 0.7389, 0.0304], ["O", 0.5927, 0.1847, 0.5374], ["O", 0.3208, 0.0642, 0.7219], ["O", 0.2117, 0.8005, 0.2884], ["P", 0.0731, 0.456, 0.6725], ["O", 0.8278, 0.1493, 0.8651], ["P", 0.1107, 0.8791, 0.2466], ["Y", 0.4198, 0.1314, 0.9062], ["O", 0.904, 0.7832, 0.7726], ["O", 0.1801, 0.4621, 0.7444], ["Y", 0.1583, 0.9127, 0.9889], ["O", 0.3126, 0.3511, 0.5732], ["O", 0.9708, 0.2947, 0.2381], ["P", 0.3399, 0.6569, 0.9545], ["O", 0.6727, 0.4991, 0.6407], ["O", 0.8753, 0.1986, 0.642], ["O", 0.4419, 0.8686, 0.2259], ["O", 0.0667, 0.1874, 0.8263], ["O", 0.4047, 0.1762, 0.3763], ["O", 0.7626, 0.5898, 0.4222], ["O", 0.9635, 0.4728, 0.7525], ["P", 0.6752, 0.488, 0.7749], ["Y", 0.1028, 0.5538, 0.0535], ["P", 0.1047, 0.933, 0.4908], ["O", 0.9233, 0.4825, 0.042], ["O", 0.7296, 0.3625, 0.7978], ["O", 0.0582, 0.3204, 0.6031], ["O", 0.6982, 0.7522, 0.6169], ["O", 0.3404, 0.84, 0.6641], ["O", 0.1019, 0.3399, 0.9878], ["O", 0.2934, 0.524, 0.9716], ["O", 0.6659, 0.5568, 0.1153], ["O", 0.633, 0.4027, 0.2566], ["O", 0.4681, 0.7505, 0.5005], ["P", 0.9305, 0.2814, 0.5535], ["P", 0.9053, 0.199, 0.3043], ["P", 0.7406, 0.1543, 0.9731], ["Y", 0.4037, 0.1732, 0.5753], ["O", 0.7803, 0.2446, 0.3203], ["O", 0.4673, 0.0294, 0.0814], ["O", 0.4106, 0.9696, 0.4978], ["O", 0.5452, 0.9193, 0.6519], ["O", 0.1549, 0.9167, 0.7761], ["O", 0.2801, 0.276, 0.8679], ["P", 0.4408, 0.866, 0.5724], ["P", 0.9334, 0.7908, 0.9053], ["O", 0.4547, 0.4732, 0.1464], ["O", 0.972, 0.9312, 0.9322], ["P", 0.8567, 0.6733, 0.3698], ["O", 0.4234, 0.5413, 0.6148], ["Y", 0.9128, 0.3465, 0.8981], ["Y", 0.37, 0.4426, 0.7811], ["O", 0.1948, 0.0326, 0.4675], ["O", 0.1547, 0.8082, 0.5136], ["O", 0.6313, 0.8251, 0.825], ["O", 0.6194, 0.1496, 0.9142]]}, "run_times": ["r²SCAN and HSE06 on the channel's crystal in our DFT code (8 atoms): 279 s on 16 vCPUs (AMD EPYC).", "melt, quench and vibrations of the glass with PET-MAD, 6 runs (102 atoms): 1,425 to 1,885 s each on 4 vCPUs (Intel Xeon).", "r²SCAN relaxation of the glass in our DFT code, 6 runs (102 atoms): 264 to 601 s each on 16 vCPUs (AMD EPYC, Intel Xeon).", "levels of the glass in our DFT code, once with HSE06 and twice with dielectric-dependent PBE0, 6 runs (102 atoms): 169 to 308 s each on 16 vCPUs (AMD EPYC).", "melt and quench of the insulator on the channel with PET-MAD, 10 runs (244 atoms): 565 to 1,454 s each on 16 vCPUs (AMD EPYC, Intel Xeon).", "r²SCAN relaxation of the stack in our DFT code, 10 runs (244 atoms): 265 to 715 s each on 16 vCPUs (AMD EPYC, Intel Xeon)."]}